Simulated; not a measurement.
{"formula": "Y2Ir3Al9", "space_group": "Cmcm", "property": "plasma frequency and Fermi velocity", "method": {"name": "r²SCAN", "program": "The DFT code and BoltzTraP2 26.3.1", "known_error": "In our tests on 28 metals, its plasma frequencies missed the measured ones by 13% in the median and were mostly too high, most of all in the magnets Fe and FeSn, at 1.7 and 2.6 times the measured."}, "notes": ["BoltzTraP2 interpolated the bands from 3885 irreducible k-points. The sums over the Fermi surface are at 300 K, without spin–orbit coupling. The plasma frequency is Drude's, unscreened. All electrons are taken to have one mean free path λ, which isn't calculated. Correlations that make electrons heavier are left out."], "structure": {"cell": {"a": 12.979, "b": 7.57, "c": 9.437}, "sites": [["Y", "8g", 0.1616, 0.167, 0.25], ["Ir", "4a", 0, 0, 0], ["Ir", "8e", 0.328, 0, 0], ["Al", "4c", 0, 0.8699, 0.25], ["Al", "8f", 0, 0.3336, 0.0487], ["Al", "8g", 0.1043, 0.5562, 0.25], ["Al", "16h", 0.1669, 0.1684, 0.5736]], "relaxed_in": "r²SCAN", "starting_structure": "a calculated one from the Materials Project"}, "values": {"plasma_frequency_eV": 3.4, "rms_fermi_velocity_1e5_m_per_s": 4.93, "resistivity_times_mean_free_path_1e-16_ohm_m2": 22.2, "lowest_plasma_frequency_eV": 2.42, "highest_plasma_frequency_eV": 3.92, "resistivity_times_mean_free_path_along_best_axis_1e-16_ohm_m2": 17.1, "resistivity_times_mean_free_path_along_worst_axis_1e-16_ohm_m2": 41.5}, "ground_state": {"method": "r²SCAN", "program": "dft", "energy_above_hull_meV_per_atom": 0, "magnetic_order": "none"}, "notes_on_the_results": {"notes": ["The plasma frequency is 3.92 eV along a, 3.68 along b and 2.42 along c, with a root mean square of 3.40. On their own k-mesh, these sums have 0.30 states per eV and atom at the Fermi level.", "The resistivity times λ is 17.1 × 10⁻¹⁶ Ω m² along a, 18.9 along b and 41.5 along c, with a harmonic mean of 22.2."]}, "run_times": {"this_property": ["r²SCAN single point with band energies, 16 runs (28 atoms, 96 k-points): from 13 s (bands at 37 k-points) to 74 s (bands at 777 k-points) on 16 vCPUs (AMD EPYC), summing to 13 min.", "BoltzTraP2, band interpolation and Boltzmann transport, 5 runs (28 atoms, 6 bands): from 2 s (37 irreducible k-points) to 12 s (1,428 irreducible k-points) on 4 vCPUs (AMD EPYC), summing to 23 s.", "BoltzTraP2, band interpolation and Boltzmann transport (28 atoms, 6 bands, 3,885 irreducible k-points): 54 s on 32 vCPUs (AMD EPYC).", "Together these used 3.9 vCPU-hours."]}}